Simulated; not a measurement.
{"formula": "YCr2Al20", "space_group": "Fd-3m", "property": "surface energy and work function", "of": {"face": "(1 0 0)", "terminations": ["4 Al, with Al at 0.67 Å beneath it as cut", "2 Al, with YAl4 at 0.70 Å beneath it as cut"]}, "method": {"name": "r²SCAN on a slab", "program": "dft", "known_error": "In our r²SCAN tests on four faces of Fe and Ni, work functions were 0.25 to 1.0 eV too low, and Fe's mean surface energy matched measurement; other magnets' are untested."}, "notes": ["The slab was started in the crystal's magnetic order, and no other was tried at the face.", "The surface stress is rough: in our test on one face of a metal, it went from 0.8 to 1.9 N/m with the mesh and the thickness.", "The moments are sizes, for each element's outermost atoms, however deep those lie. Each is within a sphere whose radius is about 0.4 of its atom's shortest bond, so a change in that bond at the face changes the value by that alone.", "The slab's two sides differ, so its energy and stress are their means, and any pair of numbers is in the order of the terminations.", "The slab is bare and stoichiometric. A learned potential (PET-OMat) chose its cut and starting positions, from which r²SCAN relaxed it, with its middle held. A reconstruction may have been missed, and no other thickness was tried.", "The remaining notes are on the crystal's structure and ground state.", "r²SCAN puts the magnetic metals Cr, Fe and Co too low in energy beside many of their compounds, so one that has been made can seem unstable, most of all where that element is among its competing phases.", "r²SCAN can give a metal moments that are too large, or that the real one lacks, and can choose the wrong order."], "structure": {"origin_choice": 2, "cell": {"a": 14.351}, "sites": [["Y", "8a", 0.125, 0.125, 0.125], ["Cr", "16d", 0.5, 0.5, 0.5], ["Al", "16c", 0, 0, 0], ["Al", "48f", 0.4885, 0.125, 0.125], ["Al", "96g", 0.0584, 0.0584, 0.3264]], "relaxed_in": "r²SCAN", "starting_structure": "a calculated one from the Materials Project", "slab": {"atoms": 92, "thickness_A": 14.4, "surface_cell": {"a": 10.15, "b": 10.15, "gamma": 90.0}}}, "values": {"mean_surface_energy_J_per_m2": 1.11, "work_function_eV": [4.34, 4.09], "mean_tensile_surface_stress_averaged_over_directions_N_per_m": 2.6, "outer_atoms_move_out_from_slab_middle_A": [{"Al": 0.01}, {"Al": 0.05}], "moment_within_spheres_of_topmost_atoms_μB": [{"Cr": 2.48}, {"Cr": 1.65}], "their_moment_within_spheres_in_the_crystal_μB": [{"Cr": 1.74}, {"Cr": 1.74}]}, "ground_state": {"method": "r²SCAN", "program": "dft", "energy_above_hull_meV_per_atom": 10, "magnetic_order": "ferromagnetic"}, "notes_on_the_results": {"notes": ["The cut breaks 36.9 Al–Al (2.69 to 3.08 Å), 9.7 Y–Al (3.11 to 3.19 Å) and 5.8 Cr–Al (2.54 to 2.76 Å) bonds per nm², for the two new faces together.", "Another cut of this face gives 1.13 J/m², as the mean of its two sides."]}, "run_times": {"this_property": ["The learned potential PET-OMat, first guess at the structure, which DFT may not use (46 atoms): 7 s on 4 vCPUs (AMD EPYC).", "The learned potential PET-OMat, screening and relaxations of candidate slabs, 5 runs: from 9 s (at most 96 atoms) to 2.7 min (at most 200 atoms, 5 faces) on 16 vCPUs, summing to 7.0 min.", "r²SCAN relaxation in a fixed cell, 6 runs (spin-polarised, cell with vacuum, 5 steps): from 2.0 min (92 atoms, 16 k-points) to 8.4 min (138 atoms, 12 k-points) on 16 vCPUs (AMD EPYC), summing to 25 min.", "r²SCAN single point, 8 runs (spin-polarised): from 1.9 min (46 atoms, 288 k-points) to 6.2 min (138 atoms, 24 k-points, cell with vacuum) on 16 vCPUs (AMD EPYC), summing to 26 min.", "r²SCAN single point (138 atoms, 24 k-points, spin-polarised, cell with vacuum): 5.1 min on 32 vCPUs (AMD EPYC).", "Together these used 18 vCPU-hours.", "These runs were for 6 cuts of its faces together."]}}